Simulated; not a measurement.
{"formula": "RbTlBeBr4", "space_group": "P2_1/m", "property": "spin–orbit splittings at the band edges", "method": {"name": "r²SCAN with spin–orbit coupling", "program": "dft", "known_error": "In our tests on 11 semiconductors with no atom heavier than tellurium, r²SCAN's split-off energies were typically 5% under the measured ones (in Carrier and Wei, arXiv:cond-mat/0403409), while its gaps are usually too narrow, and its spin splittings have had only one test against measurement (Sakano et al., arXiv:1205.3005)."}, "notes": ["The bands, and so the gap, were made self-consistent with spin–orbit coupling, with no atom moved.", "The crystal has an inversion, which with time reversal keeps every level twofold, so no band's spins are split.", "The ground state's gap with the coupling is from another run, whose band edges were sought in another way.", "Coordinates of k are in the reciprocal axes of the conventional cell.", "The remaining notes are on the crystal's structure and ground state.", "Without spin–orbit coupling, the gap in r²SCAN+rVV10 of a halide of Tl or Pb is typically about 10% too narrow.", "With spin–orbit coupling a gap in r²SCAN+rVV10 is usually too narrow, so it needn't be nearer the real one than the gap without."], "structure": {"cell": {"a": 6.867, "b": 7.113, "c": 9.366, "beta": 109.07}, "sites": [["Rb", "2e", 0.2026, 0.25, 0.0316], ["Tl", "2e", 0.3102, 0.25, 0.589], ["Be", "2e", 0.8202, 0.25, 0.2295], ["Br", "2e", 0.598, 0.25, 0.3511], ["Br", "2e", 0.6707, 0.25, 0.9802], ["Br", "4f", 0.0215, 0.0042, 0.293]], "relaxed_in": "r²SCAN+rVV10", "starting_structure": "a calculated one from the Alexandria database"}, "values": {"r²SCAN_gap_without_the_coupling_eV": 4.64, "r²SCAN_gap_with_the_coupling_eV": 4.18, "valence_top_at": "near k = (0, 0.4, 0.5)", "conduction_bottom_at": "near k = (0.42, 0, −0.67)", "valence_spin_splitting_meV": 0, "valence_spin_splitting_coefficient_α_eV_Å": 0, "conduction_spin_splitting_meV": 0, "conduction_spin_splitting_coefficient_α_eV_Å": 0}, "ground_state": {"method": "r²SCAN+rVV10", "program": "dft", "energy_above_hull_meV_per_atom": 7, "magnetic_order": "none"}, "notes_on_the_results": {"notes": ["Without the coupling, neither edge is a threefold level that lies clear of the other bands, so no split-off energy is given."]}, "run_times": {"this_property": ["r²SCAN single point (14 atoms, 24 k-points): 14 s on 4 vCPUs (Intel Xeon).", "r²SCAN single point (14 atoms, 96 k-points): 5 s on 16 vCPUs (AMD EPYC).", "r²SCAN single point with band energies, 2 runs (14 atoms, 24 k-points): 10 s (bands at 30 k-points) and 12 s (bands at 77 k-points) on 16 vCPUs (Intel Xeon).", "r²SCAN single point with band energies (14 atoms, 24 k-points, bands at 16 k-points): 28 s on 4 vCPUs (Intel Xeon).", "r²SCAN+SOC single point with band energies (14 atoms, 24 k-points, with a search for the band edges over many further k-points): 21 s on 16 vCPUs (Intel Xeon).", "Together these used 16 vCPU-minutes."]}}